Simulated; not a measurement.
{"formula": "Cs2Mn(SO4)2·6H2O", "space_group": "P2_1/c", "property": "effective masses", "method": {"name": "r²SCAN+U without spin–orbit coupling or phonons, as the bare bands' conductivity masses, averaged over each edge's carriers at 300 K", "program": "The DFT code and BoltzTraP2 26.3.1"}, "notes": ["A carrier's mass is the harmonic mean over directions.", "The distance to the next band is the least at one k-point, among the states within 0.1 eV of the edge.", "A density-of-states mass is that of one band with both spins which would hold as many carriers.", "The moments are held in their order, which a real crystal may have lost at 300 K. Another order, even of nearly the same energy, can halve or double a heavy mass.", "Values are capped at 50 mₑ. A heavier mass is only rough, and the interpolation's noise can make it far too light.", "These masses can depend strongly on the U, and with the same U two codes differed by a quarter in one of our tests. Real carriers in such a crystal may hop as small polarons, which are left out.", "Coordinates of k are in the reciprocal axes of the conventional cell.", "The remaining notes are on the crystal's structure and ground state.", "In our tests on oxides of divalent Mn or Ni, the gap in r²SCAN with a U was mostly too narrow, by up to 1.8 eV.", "r²SCAN+U can choose the wrong magnetic order, or give one to a crystal that really has none."], "caution": "Some of these results are doubtful; see the notes after them.", "structure": {"cell": {"a": 6.389, "b": 12.954, "c": 9.385, "beta": 107.09}, "sites": [["Cs", "4e", 0.3546, 0.1439, 0.6327], ["Mn", "2a", 0, 0, 0], ["H", "4e", 0.025, 0.6869, 0.6576], ["H", "4e", 0.0796, 0.6012, 0.7814], ["H", "4e", 0.0897, 0.1314, 0.2425], ["H", "4e", 0.3209, 0.1026, 0.2188], ["H", "4e", 0.3182, 0.6439, 0.5206], ["H", "4e", 0.3444, 0.5659, 0.4015], ["S", "4e", 0.2615, 0.6442, 0.1023], ["O", "4e", 0.0008, 0.1139, 0.8237], ["O", "4e", 0.0614, 0.681, 0.1374], ["O", "4e", 0.1647, 0.1148, 0.1682], ["O", "4e", 0.2012, 0.5783, 0.968], ["O", "4e", 0.3041, 0.5702, 0.4944], ["O", "4e", 0.3983, 0.5825, 0.2299], ["O", "4e", 0.3917, 0.7339, 0.0797]], "relaxed_in": "r²SCAN+U (U = 1.7 eV on Mn)", "starting_structure": "a measured one from the Crystallography Open Database"}, "values": {"electron_mass_mₑ": 0.51, "electron_masses_by_direction_mₑ": {"at 4° from c": 0.49, "at 4° from the normal to the bc plane": 0.51, "along b": 0.52}, "electron_density_of_states_mass_mₑ": 0.32, "effective_density_of_conduction_states_at_300_K_per_cm3": 4.5e+18, "conduction_bottom_at": "Γ", "distance_to_the_next_conduction_band_of_its_spin_eV": 0.78, "distance_to_the_conduction_bottom_of_the_other_spin_eV": 0.14, "hole_mass_mₑ": "over 50", "hole_masses_by_direction_mₑ": {"at 20° from a": 36, "at 20° from the normal to the ab plane": "over 50", "along b": "over 50"}, "hole_density_of_states_mass_mₑ": 12, "effective_density_of_valence_states_at_300_K_per_cm3": 1e+21, "valence_top_at": "zone-boundary point k = (0.5, 0, 0)", "distance_to_the_next_valence_band_of_its_spin_eV": 0.0, "distance_to_the_valence_top_of_the_other_spin_eV": 1.28}, "ground_state": {"method": "r²SCAN+U", "program": "dft", "energy_above_hull_meV_per_atom": 0, "magnetic_order": "ferromagnetic", "kind_of_order_is_decided_in_this_method": false}, "notes_on_the_results": {"notes": ["Holes, whose edge lies at the zone-boundary point k = (0.5, 0, 0): 36.3 mₑ at 20° from a, 72 at 20° from the normal to the ab plane and 180 along b, with a harmonic mean of 64. Their density-of-states mass, that of one band with both spins which would hold as many carriers as all their valleys do, is 11.7 mₑ. At the edge's own wavevector, the next band of its spin lies 0.01 eV lower. Among the states within 0.1 eV of the edge, that vertical distance falls to zero. The other spin's edge lies about 1.28 eV lower.", "The remaining notes are on the crystal's structure and ground state.", "The magnetic order is undecided, since the lowest states are too close to rank with confidence.", "The gap depends on the order: in r²SCAN+U and on the same k-points, another state, with opposed spins and no net moment, has a gap that is 0.07 eV wider."], "on_the_method": {"known_error": "We have no test on magnets or on bands as narrow as its holes', whose masses depend strongly on the functional and the U, and whose real carriers often hop as small polarons."}}, "run_times": {"this_property": ["r²SCAN+U single point with band energies, 6 runs (62 atoms, 63 k-points, spin-polarised): from 68 s (bands at 42 k-points) to 4.6 min (bands at 320 k-points) on 16 vCPUs (AMD EPYC), summing to 15 min.", "BoltzTraP2, band interpolation and Boltzmann transport (62 atoms, 7 bands, 323 irreducible k-points): 13 s on 4 vCPUs (AMD EPYC).", "Together these used 4.1 vCPU-hours."]}}